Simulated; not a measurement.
{"formula": "Sr3Ga3Al2", "space_group": "Cmcm", "property": "relaxed structure and formation energy", "method": {"name": "r²SCAN", "program": "dft", "known_error": "On alloys and other crystals with few anions or none in our tests, it missed measured formation enthalpies by 0.05 eV per atom and volumes by 1.5% on average. Its competing phases and elements may have used any of our builds. Put on one zero, their energies agreed within 0.13 meV per atom in nine of ten, but about one magnetic run in fifty ended in another state."}, "notes": ["A learned potential took the relaxation's first steps, and DFT finished it. No distortion of lower symmetry was looked for, except any that an order of spins or orbitals brings, so the crystal may be unstable against one.", "The hull is built from a list of measured and predicted phases of these elements, in the same method. Most of those were relaxed by a learned potential and then loosely by DFT, which in a few left the potential's cell as it was.", "The states at the Fermi level are averaged over about 0.1 eV.", "A label such as Sr1 counts that element's sites, in the structure's order.", "The formation energy is relative to fcc Sr (ferromagnetic in r²SCAN, unlike the real metal; the moments lower that metal by about 8 meV per Sr atom), α-Ga and fcc Al.", "Our list of phases has no other structure of this formula, so none was compared."], "structure": {"cell": {"a": 4.648, "b": 11.392, "c": 15.54}, "sites": [["Sr", "4c", 0, 0.1227, 0.25], ["Sr", "8f", 0, 0.4128, 0.1093], ["Ga", "4c", 0, 0.8213, 0.25], ["Ga", "8f", 0, 0.1166, 0.0331], ["Al", "8f", 0, 0.2896, 0.593]], "relaxed_in": "r²SCAN", "before_relaxation": {"source": "a calculated one from the Alexandria database", "space_group": "Cmcm", "cell": {"a": 4.675, "b": 11.446, "c": 15.632}, "sites": [["Sr", "4c", 0, 0.1239, 0.25], ["Sr", "8f", 0, 0.4138, 0.1099], ["Ga", "4c", 0, 0.8233, 0.25], ["Ga", "8f", 0, 0.1181, 0.0334], ["Al", "8f", 0, 0.2895, 0.5935]]}}, "values": {"formation_energy_eV_per_atom": -0.46, "energy_above_hull_meV_per_atom": 16, "cohesive_energy_eV_per_atom": 3.1, "band_gap_eV": 0.0, "states_at_fermi_level_per_eV_per_atom": 0.3, "unenhanced_sommerfeld_coefficient_mJ_per_K2_per_mol_of_atoms": 0.71, "density_g_per_cm3": 4.25, "volume_Å3_per_atom": 25.72, "magnetic_order": "none", "dimensions_of_bonding": 3, "is_polar": false, "nearest_neighbours_Å": {"Ga–Al": 2.72, "Sr–Ga": 3.23}, "neighbours": {"Sr1": "5 Ga (2 at 3.24, 2 at 3.37 and 1 at 3.43 Å), 4 Al at 3.51 Å and 6 Sr (2 at 3.96 and 4 at 3.99 Å)", "Sr2": "7 Ga at 3.23 to 3.58 Å, 4 Al (2 at 3.28, 1 at 3.40 and 1 at 3.44 Å) and 4 Sr (1 at 3.94, 1 at 3.96 and 2 at 3.99 Å)", "Ga1": "2 Al at 2.75 Å (125° apart) and 7 Sr (2 at 3.24, 4 at 3.36 and 1 at 3.43 Å)", "Ga2": "3 Al (2 at 2.72 and 1 at 2.78 Å), 1 Ga at 2.85 Å and 6 Sr at 3.23 to 3.58 Å", "Al": "4 Ga (2 at 2.72, 1 at 2.75 and 1 at 2.78 Å) and 6 Sr at 3.28 to 3.51 Å"}, "shortest_distances_of_other_pairs_Å": {"Al–Al": 3.82}, "lowest_mixture_of_other_formulas": [{"formula": "Sr3Ga2Al3", "space_group": "P6_3/mmc", "share_of_atoms": 0.667, "formation_energy_eV_per_atom": -0.426, "structure_is_by_analogy": true}, {"formula": "SrGa2", "space_group": "P6/mmm", "share_of_atoms": 0.264, "formation_energy_eV_per_atom": -0.602, "structure_is_from": "the Materials Project"}, {"formula": "Sr8Ga7", "space_group": "P2_13", "share_of_atoms": 0.069, "formation_energy_eV_per_atom": -0.481, "structure_is_from": "the Materials Project"}], "energy_above_that_mixture_meV_per_atom": 16}, "notes_on_the_results": {"notes": ["The relaxed crystal is itself among the listed phases, one from Alexandria.", "No moments survive from a start with parallel spins.", "Its electrons could fill whole bands, but these overlap the next by at least 1.53 eV."]}, "run_times": {"relaxation_and_ground_state": ["The learned potential PET-MAD, first guess at the structure, which DFT may not use (16 atoms): 16 s on 4 vCPUs (AMD EPYC).", "r²SCAN single point, 2 runs (16 atoms): 17 s (96 k-points, light settings) and 22 s (24 k-points, spin-polarised) on 4 vCPUs (AMD EPYC).", "r²SCAN single point, 2 runs (16 atoms): 11 s (288 k-points) and 13 s (96 k-points, spin-polarised, light settings) on 16 vCPUs (AMD EPYC).", "r²SCAN relaxation (16 atoms, 96 k-points, 6 steps): 13 s on 16 vCPUs (AMD EPYC).", "r²SCAN single point with band energies (16 atoms, 120 k-points, bands at 112 k-points): 18 s on 16 vCPUs (AMD EPYC).", "Together these used 18 vCPU-minutes."]}}